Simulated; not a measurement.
{"formula": "Cu3(AsO4)2", "space_group": "P-1", "property": "magnetic ordering temperature, exchange couplings and magnons", "method": {"name": "r²SCAN fit to collinear orders' energies, with a classical Monte Carlo", "program": "The DFT code and UppASD 6.0.2", "known_error": "On insulators in our tests, it came within a quarter of the measured ordering temperature for 8 of 17, and was mostly too high."}, "notes": ["The couplings are from the energies of collinear orders, with the relaxed crystal held. 27 runs were made, in cells of up to 26 atoms. The k-meshes have 32 to 75 points.", "The Curie–Weiss temperature is much rougher than an ordering temperature, and can have the wrong sign where couplings compete.", "With the same couplings, quantum spins S would have mean-field and Curie–Weiss temperatures (S + 1)/S times as large as these classical ones.", "An element's sites are numbered as they come in the structure.", "The remaining notes are on the crystal's structure and ground state.", "r²SCAN can choose the wrong magnetic order, or give one to a crystal that really has none."], "caution": "Some of these results are doubtful; see the notes after them.", "structure": {"cell": {"a": 5.039, "b": 5.499, "c": 6.345, "alpha": 71.34, "beta": 86.72, "gamma": 68.28}, "sites": [["Cu", "1a", 0, 0, 0], ["Cu", "2i", 0.2623, 0.1998, 0.3286], ["As", "2i", 0.3616, 0.346, 0.7824], ["O", "2i", 0.1424, 0.6636, 0.6394], ["O", "2i", 0.2159, 0.2126, 0.0234], ["O", "2i", 0.315, 0.6551, 0.1609], ["O", "2i", 0.3791, 0.1234, 0.6376]], "relaxed_in": "r²SCAN", "starting_structure": "a calculated one from the Materials Project"}, "values": {"neel_temperature_K": null}, "ground_state": {"method": "r²SCAN", "program": "dft", "energy_above_hull_meV_per_atom": 0, "magnetic_order": "antiferromagnetic"}, "notes_on_the_results": {"notes": ["The fit is too poor for any of the figures below to be given as a value. Such a misfit comes from couplings of more than two spins, from orbitals that are filled differently in different orders, or from longer couplings than could be fitted.", "They are fitted to E = −Σ J e·e over pairs of unit vectors, so a positive J favours parallel spins. There are 7 couplings, out to 4.5 Å, which take in those of longer bonds. Of the couplings, 4 are too small to tell from none, and taken as none. The fit misses the energies by 2.8 meV per spin, where those energies span 27 meV per spin. The spins are Cu1 1.0 and Cu2 1.0 μB, by the orders' net moments.", "The chief couplings in meV, each with the first atom's number of such neighbours and how their spins lie: Cu2–Cu2 −16.9 (1 at 2.99 Å, opposed), −4.2 (1 at 4.48 Å, opposed); Cu1–Cu2 −5.2 (2 at 3.19 Å, opposed).", "All of one atom's couplings add up to: Cu1 +10.5, Cu2 +26.3 meV. In such a sum each counts as positive where it favours this order. In the model, parallel spins lie 21 meV per spin above this order, with the structure held.", "In the model this order is stable against every small turn, so no spiral, canting or other order lies lower.", "In a classical Monte Carlo (UppASD) it orders at 19 K, against 91 K in mean field. Its layers or chains are hardly coupled, or their couplings cancel, and a lone layer or chain of such spins never quite orders. So the Monte Carlo's figure is only an estimate: the temperature at which the order spreads across the finite sample that was simulated, or across one of its layers. Whether and where the real crystal orders would depend on its anisotropy and on quantum fluctuations, which are left out. The Curie–Weiss temperature is −81 K.", "Magnons, by UppASD's linear spin-wave theory without anisotropy: their band is 47 meV wide, and long waves travel at 12 km/s in the fastest direction. The long waves' speed in the slowest direction couldn't be settled.", "The remaining notes are on the crystal's structure and ground state.", "Without a U, the gap in r²SCAN of a compound with moments on an open d shell can be several times too narrow."]}, "run_times": {"this_property": ["r²SCAN single point, 24 runs (26 atoms, spin-polarised): from 12 s to 45 s (both of those: 32 k-points) on 16 vCPUs, summing to 13 min.", "r²SCAN single point, 3 runs (13 atoms, 75 k-points, spin-polarised): 18 to 42 s each on 4 vCPUs (AMD EPYC), summing to 81 s.", "UppASD, classical Heisenberg Monte Carlo temperature scan with the model's ground state and spin waves (6 spins and 8 couplings per cell, supercells of some thousands of spins): 38 s on 16 vCPUs (Intel Xeon).", "Together these used 3.6 vCPU-hours."]}}